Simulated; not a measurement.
{"formula": "Cu5O4(AsO4)2", "space_group": "P-1", "property": "band gap", "method": {"name": "HSE06, without phonons or spin–orbit coupling", "program": "dft", "known_error": "In our tests on nine magnetic oxides of copper, HSE06's gap was always wider than the measured one, by 1.4 eV on average."}, "notes": ["Whether the gap is direct is judged in the zone of the magnetic cell, which is twice as large as the crystal's primitive cell and folds its bands.", "HSE06 can hold up moments and open a false gap in a compound of more than divalent copper that is really a metal.", "The remaining notes are on the crystal's structure and ground state.", "r²SCAN can choose the wrong magnetic order, or give one to a crystal that really has none."], "structure": {"cell": {"a": 5.965, "b": 6.039, "c": 7.059, "alpha": 110.98, "beta": 97.99, "gamma": 106.15}, "sites": [["Cu", "1a", 0, 0, 0], ["Cu", "2i", 0.3251, -0.0029, 0.3428], ["Cu", "2i", 0.3323, 0.4985, 0.3182], ["As", "2i", 0.183, 0.4642, 0.8119], ["O", "2i", 0.0036, 0.6178, 0.7468], ["O", "2i", 0.0103, 0.1645, 0.783], ["O", "2i", 0.3119, 0.1708, 0.1771], ["O", "2i", 0.3332, 0.3959, 0.6197], ["O", "2i", 0.347, 0.64, 0.0573], ["O", "2i", 0.3551, 0.8187, 0.5007]], "relaxed_in": "r²SCAN", "starting_structure": "a calculated one from the Alexandria database"}, "values": {"band_gap_eV": 1.75, "gap_type": "indirect", "least_direct_gap_eV": 1.8, "sizes_of_the_largest_moments_within_atomic_spheres_μB": {"Cu": 0.74}}, "ground_state": {"method": "r²SCAN", "program": "dft", "energy_above_hull_meV_per_atom": 68, "band_gap_eV": 0.37, "magnetic_order": "antiferromagnetic"}, "run_times": {"this_property": ["HSE06 single point with band energies (38 atoms, 18 k-points, bands at 9 k-points, spin-polarised): 99 s on 32 vCPUs (AMD EPYC)."]}}